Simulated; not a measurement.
{"formula": "Y2Zn6Al", "space_group": "C2/m", "property": "plasma frequency and Fermi velocity", "method": {"name": "r²SCAN", "program": "The DFT code and BoltzTraP2 26.3.1", "known_error": "In our tests on 28 metals, its plasma frequencies missed the measured ones by 13% in the median and were mostly too high, most of all in the magnets Fe and FeSn, at 1.7 and 2.6 times the measured."}, "notes": ["BoltzTraP2 interpolated the bands from 1037 irreducible k-points. The sums over the Fermi surface are at 300 K, without spin–orbit coupling. The plasma frequency is Drude's, unscreened. All electrons are taken to have one mean free path λ, which isn't calculated. Correlations that make electrons heavier are left out."], "structure": {"cell": {"a": 9.381, "b": 5.846, "c": 5.857, "beta": 85.54}, "sites": [["Y", "4i", 0.3379, 0, 0.8592], ["Zn", "4i", 0.1638, 0, 0.3263], ["Zn", "8j", 0.101, 0.2718, 0.6495], ["Al", "2a", 0, 0, 0]], "relaxed_in": "r²SCAN", "starting_structure": "a calculated one from the Alexandria database"}, "values": {"plasma_frequency_eV": 4.83, "rms_fermi_velocity_1e5_m_per_s": 6.11, "resistivity_times_mean_free_path_1e-16_ohm_m2": 13.7, "lowest_plasma_frequency_eV": 4.4, "highest_plasma_frequency_eV": 5.13, "resistivity_times_mean_free_path_along_best_axis_1e-16_ohm_m2": 12.5, "resistivity_times_mean_free_path_along_worst_axis_1e-16_ohm_m2": 15.9}, "ground_state": {"method": "r²SCAN", "program": "dft", "energy_above_hull_meV_per_atom": 46, "magnetic_order": "none"}, "notes_on_the_results": {"notes": ["The plasma frequency is 5.13 eV along b, 4.93 at 21° from [101] and 4.40 at 5° from [10−1], with a root mean square of 4.83. On their own k-mesh, these sums have 0.43 states per eV and atom at the Fermi level.", "The resistivity times λ is 12.5 × 10⁻¹⁶ Ω m² along b, 13.1 at 17° from [101] and 15.9 at 9° from [10−1], with a harmonic mean of 13.7."]}, "run_times": {"this_property": ["r²SCAN single point with band energies, 5 runs (9 atoms, 300 k-points): from 10 s (bands at 134 k-points) to 20 s (bands at 1,037 k-points) on 16 vCPUs (AMD EPYC), summing to 68 s.", "BoltzTraP2, band interpolation and Boltzmann transport, 3 runs (9 atoms): from 7 s (5 bands, 134 irreducible k-points) to 10 s (6 bands, 1,037 irreducible k-points) on 4 vCPUs (Intel Xeon), summing to 24 s.", "Together these used 20 vCPU-minutes."]}}